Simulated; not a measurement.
{"formula": "TlGeF5", "space_group": "C2/c", "property": "relaxed structure and formation energy", "method": {"name": "r²SCAN", "program": "our DFT code", "known_error": "On oxides and halides in our tests, it missed measured formation enthalpies by 0.07 eV per atom and volumes by 1% on average. Its competing phases and elements may have used any of our builds. Put on one zero, their energies agreed within 0.13 meV per atom in nine of ten, but about one magnetic run in fifty ended in another state."}, "notes": ["A learned potential took the relaxation's first steps, and DFT finished it. No distortion of lower symmetry was looked for, except any that an order of spins or orbitals brings, so the crystal may be unstable against one.", "The values with spin–orbit coupling rest on a further run, with no atom moved. All the others leave it out. In our tests on six compounds, our DFT code and VASP differed by 0.01 eV per atom on average in the coupling's effect on the formation energy.", "The hull is built from a list of measured and predicted phases of these elements, in the same method. Most of those were relaxed by a learned potential and then loosely by DFT, which in a few left the potential's cell as it was.", "Without spin–orbit coupling, which lowers free atoms of Tl, Pb, Bi and Po, the cohesive energy is too high.", "A label such as F1 counts that element's sites, in the structure's order.", "The formation energy is relative to hcp Tl, diamond Ge and F₂ molecules.", "Our list of phases has no other structure of this formula, so none was compared.", "Without spin–orbit coupling, the gap in r²SCAN of a halide of Tl or Pb is typically about 10% too narrow.", "With spin–orbit coupling a gap in r²SCAN is usually too narrow, so it needn't be nearer the real one than the gap without."], "values": {"formation_energy_eV_per_atom": -2.508, "energy_above_hull_meV_per_atom": 0, "cohesive_energy_eV_per_atom": 3.99, "band_gap_eV": 4.91, "gap_is_direct": false, "least_direct_gap_eV": 4.94, "density_g_per_cm3": 5.64, "volume_Å3_per_atom": 15.65, "magnetic_order": "none", "formation_energy_with_spin_orbit_eV_per_atom": -2.478, "band_gap_with_spin_orbit_eV": 4.81, "least_direct_gap_with_spin_orbit_eV": 4.84, "dimensions_of_bonding": 3, "is_polar": false, "nearest_neighbours_Å": {"Ge–F": 1.76, "Tl–F": 2.82}, "neighbours": {"Tl": "9 F at 2.82 to 3.15 Å", "Ge": "6 F (2 at 1.76, 2 at 1.77 and 2 at 1.92 Å) [GeF₆ octahedron]", "F1": "2 Ge at 1.92 Å (150° apart) and 1 Tl at 3.15 Å", "F2": "1 Ge at 1.76 Å and 2 Tl at 2.82 and 3.04 Å", "F3": "1 Ge at 1.77 Å and 2 Tl at 2.84 and 2.89 Å"}, "shortest_distances_of_other_pairs_Å": {"Ge–Ge": 3.7, "Tl–Tl": 3.72}, "lowest_mixture_of_other_formulas": [{"formula": "Tl2GeF6", "space_group": "P-3m1", "share_of_atoms": 0.643, "formation_energy_eV_per_atom": -2.462, "structure_is_from": "the Materials Project"}, {"formula": "GeF4", "space_group": "Cmce", "share_of_atoms": 0.357, "formation_energy_eV_per_atom": -2.532, "structure_is_from": "our own calculations"}], "energy_above_that_mixture_meV_per_atom": -21}, "structure": {"cell": {"a": 7.711, "b": 7.693, "c": 7.398, "beta": 92.88}, "sites": [["Tl", "4e", 0, 0.4747, 0.25], ["Ge", "4a", 0, 0, 0], ["F", "4e", 0, 0.0655, 0.25], ["F", "8f", 0.0573, 0.2159, 0.5574], ["F", "8f", 0.2225, 0.0548, 0.9967]], "relaxed_in": "r²SCAN", "before_relaxation": {"source": "a calculated one from the Alexandria database", "space_group": "C2/c", "cell": {"a": 7.931, "b": 7.887, "c": 7.6, "beta": 92.13}, "sites": [["Tl", "4e", 0, 0.4778, 0.25], ["Ge", "4a", 0, 0, 0], ["F", "4e", 0, 0.0597, 0.25], ["F", "8f", 0.0441, 0.218, 0.5496], ["F", "8f", 0.2225, 0.0427, 0.9985]]}}, "notes_on_the_results": {"notes": ["Through its 9 F, Tl shares faces with 2 Tl, edges with 2 Ge, and corners with 6 Ge. Through its 6 F, Ge shares edges with 2 Tl, and corners with 6 Tl and 2 Ge (Ge–F–Ge 150°).", "The GeF₄ in the mixture lies 4 meV per atom below a measured form, which is in space group I-43m (COD 1530188).", "The relaxed crystal is itself among the listed phases, one from Alexandria.", "No moments survive from a start with parallel spins.", "The band gap is indirect, from a point near k = (0.61, 0, 0.02) to the zone-boundary point k = (0.5, 0.5, 0). The least direct gap lies at the zone-boundary point k = (0.5, 0.5, 0). Here k is in the reciprocal axes of the conventional cell."]}, "run_times": {"relaxation_and_ground_state": ["The learned potential PET-MAD, first guess at the structure, which DFT may not use (14 atoms): 14 s on 4 vCPUs (Intel Xeon).", "Our DFT code, r²SCAN single point, 2 runs (14 atoms): 5 s (30 k-points) and 7 s (45 k-points, spin-polarised) on 4 vCPUs (AMD EPYC).", "Our DFT code, r²SCAN relaxation, 2 runs (14 atoms): 7 s (192 k-points, 2 steps) and 19 s (45 k-points, 7 steps) on 16 vCPUs.", "Our DFT code, r²SCAN single point with band energies (14 atoms, 45 k-points, bands at 78 k-points): 7 s on 16 vCPUs (Intel Xeon).", "Our DFT code, r²SCAN single point with band energies (14 atoms, 45 k-points, bands at 17 k-points): 7 s on 4 vCPUs (AMD EPYC).", "Our DFT code, r²SCAN+SOC single point with band energies, 2 runs (14 atoms, 30 k-points): 9 s (bands at 11 k-points) and 11 s (with a search for the band edges over many further k-points) on 16 vCPUs (AMD EPYC).", "Together these used 16 vCPU-minutes."]}}